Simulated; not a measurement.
{"formula": "YbHCl", "space_group": "P4/nmm", "property": "refractive index and optical absorption", "method": {"name": "r²SCAN with spin–orbit coupling, by independent particles, with the shift that would give HSE06's gap without the coupling, and without excitons, local fields or phonons", "program": "dft", "known_error": "We have no test on compounds of ytterbium, and in our tests on 54 other crystals with direct gaps over 1.2 eV, it missed the refractive index measured below the gap by 3% on average."}, "notes": ["Each transition is smeared by 0.1 eV, which limits how well an onset is placed.", "HSE06 puts ytterbium's filled 4f levels too high, so a gap that starts from them is too narrow, and far too narrow with the coupling.", "The remaining notes are on the crystal's structure and ground state.", "r²SCAN binds trivalent Yb too weakly, by about 0.6 eV for each Yb atom beyond its usual error, and divalent YbCl₂ by 0.4, in our tests against measurement.", "r²SCAN puts ytterbium's filled 4f states too high, so the real gap may be much wider than r²SCAN's.", "The ground state's two gaps alone don't show whether spin–orbit coupling has inverted the bands.", "With spin–orbit coupling a gap in r²SCAN is usually too narrow, unless the bands are inverted, so it needn't be nearer the real one than the gap without."], "caution": "Some of these results are doubtful; see the notes after them.", "values": {"refractive_index_at_long_wavelengths": 2.25, "electronic_permittivity": 5.08, "refractive_index_at_589_nm": 2.58, "refractive_index_at_589_nm_by_polarisation": {"across c": 2.69, "along c": 2.35}, "birefringence_at_long_wavelengths": 0.129, "birefringence_at_589_nm": 0.34, "abbe_number": null, "onset_of_direct_absorption_at_1_per_μm_eV": 2.27, "onset_above_band_gap_eV": 0.08, "onset_of_direct_absorption_at_10_per_μm_eV": 2.48, "direct_absorption_at_589_nm_per_μm": 0, "efficiency_of_an_ideal_solar_cell_0.5_μm_thick_by_direct_absorption_percent": 16.4}, "structure": {"origin_choice": 2, "cell": {"a": 3.76, "c": 6.861}, "sites": [["Yb", "2c", 0.25, 0.25, 0.1918], ["H", "2a", 0.75, 0.25, 0], ["Cl", "2c", 0.25, 0.25, 0.651]], "relaxed_in": "r²SCAN", "starting_structure": "a calculated one from the Materials Project"}, "ground_state": {"method": "r²SCAN", "program": "dft", "energy_above_hull_meV_per_atom": 0, "magnetic_order": "none"}, "notes_on_the_results": {"notes": ["The shift to HSE06's gap, of 2.06 eV, is probably set by d or f levels. It would then be false for the other transitions, and this spectrum far from the real one.", "Every transition is moved up by 2.06 eV, which without the coupling would make the least direct gap 2.63 eV, as in HSE06. The coupling narrows r²SCAN's least direct gap by 0.36 eV, to 0.21 eV, which the shift makes 2.27 eV. It narrows r²SCAN's band gap by 0.37 eV, and the same change turns the 2.57 eV in HSE06 into 2.19 eV.", "Some polarisation reaches 1 per μm at 2.27 eV, and at 2.37 eV all of them do, a spread of 0.10 eV. By axis, it is first reached at 2.27 eV across c and 2.37 eV along c.", "Up to 9 eV, the mean ε₂, smoothed, has a peak of 4.3 at 3.2 eV.", "The mean index rises by 0.2410 from 656 to 486 nm, for an Abbe number of 6.6, which doesn't count, since the crystal absorbs at or near those wavelengths.", "Sunlight (AM1.5G) offers 10.7 mA/cm² above the band gap of 2.19 eV, of which a film 500 nm thick on a mirror, with no reflection at its front, absorbs 9.4 by direct transitions. With only the radiative loss of a perfect absorber with that gap, a film's efficiency would be 16.4%. That is as uncertain as the absorption near the edge.", "Without the coupling, by the same functional and shift, absorption would reach 1 per μm at 2.63 eV, which is 0.06 eV above its band gap of 2.57 eV; the spread between polarisations would be 0.16 eV; the index at 589 nm would be 2.26; a film's efficiency would be 9.7%.", "The shift exceeds the unshifted direct gap with the coupling, so the strength of the absorption near the edge is uncertain. r²SCAN misplaces the f levels of Yb, so the transitions from or to them are unreliable.", "HSE06's own gap with the coupling is 1.98 eV, where this spectrum takes 2.19."]}, "run_times": {"this_property": ["r²SCAN single point (6 atoms, 100 k-points): 3 s on 4 vCPUs (AMD EPYC).", "HSE06 single point with band energies (6 atoms, 144 k-points, bands at 1 k-point): 16 s on 16 vCPUs (AMD EPYC).", "r²SCAN+SOC single point with band energies (6 atoms, 150 k-points, with a search for the band edges over many further k-points): 22 s on 16 vCPUs (AMD EPYC).", "r²SCAN+SOC single point with independent-particle optics (6 atoms, 432 k-points, 27,648-point k-mesh for the optics, 62 empty bands): 11 min on 32 vCPUs (AMD EPYC).", "r²SCAN single point with independent-particle optics (6 atoms, 432 k-points, 27,648-point k-mesh for the optics, 31 empty bands): 88 s on 16 vCPUs (AMD EPYC).", "r²SCAN single point with independent-particle optics (6 atoms, 384 k-points, 31 empty bands): 2.1 min on 4 vCPUs (AMD EPYC).", "Together these used 6.8 vCPU-hours."]}}